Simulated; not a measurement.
{"material": "amorphous SiO₂/largely crystalline HfO₂ with an oxide layer of 75% Sr and 25% Nd", "family": "dipole layers between amorphous silica and largely crystalline hafnia", "design": {"dopant": "Nd", "codopant": "Sr", "share": 75}, "added_cations_1e14_per_cm2": {"Nd": 1.81, "Sr": 5.44}, "method": "Learned potentials made this structure. NEP89 quenched the two films, and PET-MAD relaxed them, and then, with every mass set to 25 u, melted the middle of the stack at 5000 K, held it at 3200 K for 4.5 ps, cooled it to 1400 K in 9 ps and then to 100 K, and relaxed it. r²SCAN in our DFT code at 500 eV (PAW, Γ point, dipole correction) then relaxed it for up to 12 steps, towards 0.12 eV/Å. Atoms tagged 0 stayed where the potentials put them, and those tagged 2 moved as one body. The undoped stacks' and crystalline oxides' values were calculated beforehand in our DFT code, with the same PAW files. A threshold shift is the vacuum step of a blank, which is the same stack with a layer of HfO₂, less this stack's. The learned potential is poor for open 4f shells, so it melted La in place of Nd, and only the DFT relaxation tells the two apart. There Nd is trivalent, with its 4f electrons held in the core, so their levels are left out of the gap.", "check_against_measurements": "This method missed its check: for six elements, differences between mean shifts were 0.32 V off, where 0.25 was allowed and predicting no change gives 0.44. That supports a large change's direction, and not its size. The other quantities are unchecked. No measured shift was compared for Nd. Measured with Sr alone, in other stacks: the most negative of five caps of unknown dose (Kirsch et al., Applied Physics Letters, 2008), whose shifts were 0.25 to 0.6 V in size (Sivasubramani et al., VLSI Symposium 2007).", "limits": "There is no silicon channel, gate metal or fixed charge, and the layer was put at the interface by hand. The potentials have no explicit long-range electrostatics. PET-MAD's energies favour large dipoles more than r²SCAN's do, so it probably exaggerates differences between layers. The slab's free faces can set its gap. The melt's height is fixed by an assumed volume for each oxide, which the added thickness mostly repeats.", "note": "This is one small glass. Its step scatters from glass to glass by 0.6 to 1.2 V, depending on the layer, so only the mean of many is a prediction. A state's shares are as our DFT code divides it among the atoms, and another division would give other shares.", "caution": "Some of these results are doubtful; see the notes after them.", "zero_of_the_shifts": "The blank only adds HfO₂ to HfO₂, which should shift nothing, yet its vacuum step lies 0.26 ± 0.05 V from that of the stack with no layer, for an unknown cause. So the zero of these shifts is unsure by about that much, and those from the blank were mostly more negative than the measured ones.", "threshold_shift_of_all_cells_V": {"mean": -0.955, "standard_error": 0.083, "cells": 128, "mean_from_the_stack_with_no_layer": -0.69}, "r2SCAN": {"vacuum_step_hafnia_less_silica_eV": -2.229, "slab_gap_eV": 3.39, "highest_filled_state_shares": {"O": 0.96, "Si": 0.02, "Hf": 0.0, "Sr": 0.02, "Nd": 0.0}, "lowest_empty_state_shares": {"O": 0.39, "Si": 0.0, "Hf": 0.6, "Sr": 0.0, "Nd": 0.0}, "threshold_shift_V": 0.548, "largest_force_left_eV_per_angstrom": 0.11, "dopants": {"Nd": {"effective_coordination_number": 6.17, "oxygen_bond_angstrom": 2.441, "share_of_its_oxygens_on_Si": 0.55, "share_of_its_oxygens_on_Hf": 0.64}, "Sr": {"effective_coordination_number": 5.24, "oxygen_bond_angstrom": 2.523, "share_of_its_oxygens_on_Si": 0.74, "share_of_its_oxygens_on_Hf": 0.52}}, "Si_O_Si_bridges": 38, "oxygens_on_one_Si": 20, "O_O_bonds": 0}, "structure_from_the_learned_potentials": {"cell_angstrom": [10.5, 10.5, 29.0], "elements": "O O Si O O Si O Si Si O O O Si O O O O O O O O O O Si O O O O O Si Si O Si Si O O O O Si O O O O Si Si O Si Si Si O O Si Si O Si O O O Si O O O Si O Si O O Si O O O Si O O Hf O O O Hf O Hf O O O O O O Hf O O Hf O O O O O Hf O Hf O Hf O Hf O Hf Hf O Hf Hf Hf O Hf O O Hf O O Hf O Hf O Hf O O O O O O O O Hf Hf O Hf O O O O Hf O Hf O O O O Sr O Sr Sr Sr Nd Sr O O Nd O O O O O Sr", "tags": "10111001000001111011110001100110010111100010001010000010110100100001101012122121121112211211112112221122221222212121212211221221111211122221121211111111111111111", "positions_angstrom": [[6.957, 7.641, 11.331], [4.267, 9.809, 8.619], [2.227, 2.712, 10.348], [3.427, 5.822, 13.763], [10.362, 9.485, 14.13], [1.011, 0.326, 6.571], [6.202, 9.382, 6.698], [8.195, 2.774, 13.126], [4.406, 6.244, 7.04], [1.91, 1.123, 5.47], [3.037, 5.492, 7.431], [6.726, 3.792, 5.01], [10.164, 8.204, 6.459], [1.181, 6.781, 9.816], [1.024, 2.282, 11.341], [9.456, 1.163, 16.519], [9.108, 4.469, 10.567], [7.624, 4.59, 7.429], [2.14, 9.323, 10.21], [9.394, 3.819, 13.595], [3.321, 3.51, 11.216], [2.886, 1.308, 9.752], [8.337, 10.475, 7.689], [10.288, 6.881, 9.0], [7.386, 8.302, 8.737], [1.805, 3.748, 9.125], [8.548, 9.721, 10.749], [5.408, 3.419, 7.292], [9.9, 5.67, 7.994], [0.698, 8.213, 13.684], [6.463, 7.663, 12.897], [10.489, 1.35, 7.277], [3.357, 1.663, 5.997], [1.75, 7.889, 10.845], [8.288, 2.269, 6.357], [0.286, 6.749, 14.204], [2.999, 7.182, 11.56], [5.28, 6.364, 18.468], [7.993, 8.355, 10.246], [9.252, 4.658, 5.507], [2.946, 2.609, 7.278], [0.332, 9.541, 5.846], [0.615, 8.218, 11.989], [2.288, 4.052, 7.606], [7.985, 3.82, 6.038], [8.599, 2.178, 8.993], [8.211, 3.266, 10.156], [4.647, 9.438, 7.078], [2.81, 10.347, 9.126], [0.233, 6.815, 5.824], [1.908, 10.267, 7.796], [6.268, 4.406, 8.282], [8.918, 1.454, 7.595], [4.84, 5.424, 5.674], [3.437, 7.292, 13.128], [10.433, 8.205, 8.073], [2.37, 8.267, 13.943], [6.635, 3.819, 9.754], [7.622, 9.087, 7.352], [9.167, 7.176, 10.136], [4.16, 0.255, 6.224], [5.475, 5.844, 8.249], [1.635, 2.814, 16.813], [4.175, 7.852, 6.83], [10.364, 5.351, 6.462], [8.543, 8.26, 6.299], [1.026, 4.237, 6.605], [4.529, 7.826, 18.033], [7.26, 8.663, 13.844], [4.233, 2.712, 5.08], [7.985, 2.383, 11.57], [5.255, 3.833, 5.696], [0.468, 3.97, 16.964], [6.756, 0.736, 23.929], [6.876, 2.703, 19.838], [6.759, 4.236, 23.939], [1.505, 0.734, 23.93], [8.061, 4.451, 19.996], [2.8, 9.476, 23.561], [5.985, 1.061, 15.876], [6.846, 6.117, 19.869], [9.526, 2.484, 22.17], [5.622, 2.752, 18.322], [3.207, 8.426, 18.813], [8.668, 2.346, 18.902], [9.198, 7.736, 23.982], [6.804, 5.982, 21.978], [4.364, 4.421, 18.334], [5.566, 4.384, 20.257], [6.801, 9.486, 21.972], [1.511, 5.766, 19.706], [8.405, 8.116, 16.579], [10.488, 6.192, 18.358], [0.804, 7.665, 20.339], [6.805, 2.492, 21.976], [0.366, 9.372, 18.298], [9.258, 4.467, 18.326], [1.553, 5.98, 21.978], [2.803, 2.48, 23.563], [6.757, 7.737, 23.931], [6.787, 9.372, 19.885], [8.165, 7.762, 19.97], [8.052, 9.482, 23.556], [4.273, 9.478, 22.17], [0.139, 0.734, 22.456], [8.053, 2.482, 23.56], [6.757, 6.156, 13.466], [8.053, 5.983, 23.563], [2.802, 5.978, 23.565], [0.138, 7.733, 22.457], [3.946, 7.73, 23.988], [9.673, 2.85, 15.47], [3.951, 4.228, 23.99], [6.053, 0.762, 20.219], [5.387, 7.73, 22.46], [2.749, 5.769, 18.154], [4.275, 5.98, 22.177], [9.794, 0.748, 18.434], [1.505, 7.73, 23.933], [0.142, 4.233, 22.46], [2.954, 3.927, 19.816], [1.743, 9.423, 19.803], [9.197, 0.73, 23.981], [9.524, 9.484, 22.164], [1.176, 1.797, 18.039], [3.945, 0.725, 23.983], [1.555, 2.49, 21.976], [8.425, 3.953, 16.521], [0.356, 4.129, 20.087], [2.955, 0.64, 19.806], [5.509, 2.892, 15.311], [5.392, 4.232, 22.464], [5.64, 7.767, 20.462], [1.88, 2.29, 19.961], [5.308, 4.617, 16.413], [4.278, 2.483, 22.176], [1.551, 9.481, 21.974], [9.201, 4.231, 23.983], [5.387, 0.73, 22.458], [8.312, 9.946, 18.66], [9.292, 7.894, 18.292], [1.508, 4.233, 23.938], [8.763, 1.501, 13.971], [9.525, 5.983, 22.174], [4.884, 7.997, 13.063], [10.155, 0.323, 11.953], [4.099, 2.95, 14.089], [2.233, 6.466, 15.892], [5.173, 4.402, 12.218], [4.546, 0.671, 17.828], [6.643, 6.458, 15.975], [9.187, 6.006, 12.366], [3.2, 3.059, 17.081], [1.224, 2.379, 15.301], [7.984, 10.124, 15.353], [5.675, 9.014, 18.209], [7.94, 6.056, 18.071], [0.344, 0.725, 20.301], [4.396, 7.605, 16.445], [6.81, 3.281, 13.788], [1.991, 3.594, 13.216]]}, "structure_after_r2SCAN": {"cell_angstrom": [10.5, 10.5, 29.0], "elements": "O O Si O O Si O Si Si O O O Si O O O O O O O O O O Si O O O O O Si Si O Si Si O O O O Si O O O O Si Si O Si Si Si O O Si Si O Si O O O Si O O O Si O Si O O Si O O O Si O O Hf O O O Hf O Hf O O O O O O Hf O O Hf O O O O O Hf O Hf O Hf O Hf O Hf Hf O Hf Hf Hf O Hf O O Hf O O Hf O Hf O Hf O O O O O O O O Hf Hf O Hf O O O O Hf O Hf O O O O Sr O Sr Sr Sr Nd Sr O O Nd O O O O O Sr", "tags": "10111001000001111011110001100110010111100010001010000010110100100001101012122121121112211211112112221122221222212121212211221221111211122221121211111111111111111", "positions_angstrom": [[7.041, 7.727, 11.36], [4.267, 9.809, 8.619], [2.33, 2.731, 10.32], [3.503, 5.75, 13.679], [10.51, 9.445, 14.022], [1.011, 0.326, 6.571], [6.202, 9.382, 6.698], [8.503, 2.717, 13.086], [4.406, 6.244, 7.04], [1.91, 1.123, 5.47], [3.037, 5.492, 7.431], [6.726, 3.792, 5.01], [10.164, 8.204, 6.459], [1.214, 6.756, 9.77], [1.169, 2.334, 11.371], [9.93, 0.925, 16.33], [9.162, 4.491, 10.506], [7.624, 4.59, 7.429], [2.124, 9.318, 10.212], [9.768, 3.702, 13.497], [3.511, 3.493, 11.098], [2.901, 1.291, 9.732], [8.337, 10.475, 7.689], [10.288, 6.881, 9.0], [7.386, 8.302, 8.737], [1.826, 3.755, 9.128], [8.664, 9.743, 10.715], [5.408, 3.419, 7.292], [9.9, 5.67, 7.994], [0.837, 8.137, 13.663], [6.568, 7.532, 12.901], [10.489, 1.35, 7.277], [3.357, 1.663, 5.997], [1.828, 7.833, 10.801], [8.288, 2.269, 6.357], [0.406, 6.715, 14.258], [3.122, 7.176, 11.471], [5.848, 6.213, 18.281], [8.048, 8.39, 10.235], [9.252, 4.658, 5.507], [2.946, 2.609, 7.278], [0.332, 9.541, 5.846], [0.708, 8.068, 11.976], [2.288, 4.052, 7.606], [7.985, 3.82, 6.038], [8.599, 2.178, 8.993], [8.255, 3.283, 10.132], [4.647, 9.438, 7.078], [2.814, 10.335, 9.117], [0.233, 6.815, 5.824], [1.908, 10.267, 7.796], [6.268, 4.406, 8.282], [8.918, 1.454, 7.595], [4.84, 5.424, 5.674], [3.552, 7.216, 13.047], [10.433, 8.205, 8.073], [2.503, 8.207, 13.874], [6.669, 3.826, 9.75], [7.622, 9.087, 7.352], [9.195, 7.183, 10.146], [4.16, 0.255, 6.224], [5.475, 5.844, 8.249], [2.201, 2.645, 16.576], [4.175, 7.852, 6.83], [10.364, 5.351, 6.462], [8.543, 8.26, 6.299], [1.026, 4.237, 6.605], [5.06, 7.651, 17.867], [7.355, 8.336, 14.049], [4.233, 2.712, 5.08], [8.066, 2.42, 11.549], [5.255, 3.833, 5.696], [1.116, 3.879, 16.681], [7.382, 0.549, 23.737], [7.444, 2.509, 19.622], [7.385, 4.048, 23.747], [2.13, 0.547, 23.738], [8.636, 4.271, 19.773], [3.426, 9.289, 23.368], [6.446, 0.896, 15.669], [7.435, 5.935, 19.656], [10.152, 2.296, 21.978], [6.179, 2.559, 18.108], [3.756, 8.242, 18.666], [9.248, 2.126, 18.771], [9.823, 7.548, 23.79], [7.43, 5.795, 21.785], [4.948, 4.265, 18.141], [6.15, 4.203, 20.054], [7.426, 9.298, 21.78], [2.079, 5.605, 19.519], [8.852, 8.053, 16.431], [11.086, 6.053, 18.145], [1.372, 7.489, 20.17], [7.431, 2.305, 21.783], [0.935, 9.178, 18.084], [9.854, 4.312, 18.133], [2.178, 5.793, 21.785], [3.428, 2.292, 23.371], [7.382, 7.55, 23.739], [7.342, 9.191, 19.696], [8.726, 7.569, 19.78], [8.678, 9.295, 23.364], [4.898, 9.291, 21.978], [0.764, 0.546, 22.264], [8.679, 2.294, 23.368], [6.892, 5.987, 13.328], [8.679, 5.795, 23.37], [3.427, 5.79, 23.373], [0.764, 7.545, 22.264], [4.572, 7.542, 23.795], [10.184, 2.609, 15.285], [4.576, 4.041, 23.797], [6.609, 0.579, 20.043], [6.012, 7.543, 22.268], [3.33, 5.599, 17.992], [4.901, 5.793, 21.985], [10.354, 0.557, 18.222], [2.13, 7.542, 23.74], [0.767, 4.046, 22.268], [3.528, 3.723, 19.601], [2.283, 9.254, 19.613], [9.823, 0.543, 23.789], [10.15, 9.297, 21.972], [1.692, 1.69, 17.836], [4.571, 0.537, 23.791], [2.181, 2.302, 21.784], [9.039, 3.67, 16.44], [0.938, 3.963, 19.899], [3.501, 0.472, 19.574], [5.819, 2.744, 15.239], [6.018, 4.045, 22.272], [6.218, 7.575, 20.278], [2.431, 2.119, 19.751], [5.833, 4.511, 16.268], [4.903, 2.295, 21.984], [2.177, 9.294, 21.781], [9.826, 4.044, 23.791], [6.012, 0.543, 22.265], [8.891, 9.758, 18.539], [9.804, 7.736, 18.077], [2.134, 4.045, 23.746], [9.098, 1.38, 13.813], [10.151, 5.796, 21.981], [5.002, 7.901, 13.04], [10.447, 0.246, 11.776], [4.481, 2.856, 13.925], [2.47, 6.394, 15.884], [5.494, 4.181, 12.122], [5.079, 0.46, 17.638], [7.063, 6.461, 15.796], [9.383, 5.938, 12.341], [3.793, 2.827, 16.823], [1.715, 2.102, 15.124], [8.374, 10.01, 15.175], [6.222, 8.831, 18.023], [8.523, 5.895, 17.843], [0.929, 0.52, 20.105], [4.87, 7.444, 16.285], [7.196, 3.251, 13.856], [2.327, 3.582, 13.161]]}, "notes_on_the_results": {"known_limit": "Where our DFT code holds a lanthanide's 4f shell in the core, it uses pslibrary's PAW files with an added f projector. That projector was set by agreement with VASP, so a repeat in VASP isn't wholly independent. "}, "run_times": ["melt and quench of 2 cells with the learned potential PET-MAD, 64 runs (161 atoms): 1,930 to 5,712 s each on 4 vCPUs (AMD EPYC, Intel Xeon).", "r²SCAN relaxation in our DFT code, 128 runs (161 atoms): 146 to 1,354 s each on 16 vCPUs (AMD EPYC, Intel Xeon).", "HSE06 single point in our DFT code, 4 runs (161 atoms): 535 to 1,103 s each on 16 vCPUs (AMD EPYC, Intel Xeon)."]}